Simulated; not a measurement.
{"formula": "NiS2", "space_group": "Pa-3", "property": "the elastic constants, and the bulk, shear and Young's moduli", "method": {"name": "small strains, starting from the crystal as relaxed in r²SCAN", "program": "our DFT code", "run_in": "r²SCAN", "as_run": ["Our DFT code strained the relaxed crystal, in r²SCAN."], "in_general": "The cell is strained slightly along each independent direction, its atoms are relaxed, and the elastic constants are read from the stresses, in the ground state's own method and magnetic order. The moduli are Hill's means for a dense polycrystal at 0 K. They say how a perfect crystal gives at first, and nothing of when it yields or breaks. Our DFT code, VASP or ABINIT gives the forces and stresses, and our own scripts fit the constants to them. Outside our DFT code they also relax the atoms, and they correct VASP's stress for its cutoff."}, "notes": ["Our DFT code strained the relaxed crystal, in r²SCAN."], "structure": {"cell": {"a": 5.695}, "sites": [["Ni", "4a", 0, 0, 0], ["S", "8c", 0.3953, 0.3953, 0.3953]], "relaxed_in": "r²SCAN", "starting_structure": "a measured one from the Crystallography Open Database"}, "values": {"bulk_modulus_in_GPa": 94, "shear_modulus_in_GPa": 70, "Young's_modulus_in_GPa": 168}, "notes_on_the_results": {"notes": ["Elastic constants in GPa (atoms relaxed under strains of about 1%, averaged over magnetic domains): C₁₁ = 189, C₁₂ = 46.1, C₄₄ = 69.0.", "A polycrystal, by Hill's mean: bulk modulus 93.8 GPa, shear modulus 70.1 GPa, Young's modulus 168 GPa, Poisson's ratio 0.20."]}, "run_times": {"this_calculation": ["Our DFT code, r²SCAN relaxation in a fixed cell for the elastic constants, 5 runs (24 atoms, 5×5×5 k-mesh, spin-polarised): from 44 s (1 step) to 11 min (4 steps) on 16 vCPUs (Intel Xeon), summing to 36 min."]}}